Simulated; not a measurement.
{"material": "Hf₃Ge₂ on 3C-SiC(001)", "family": "contacts to silicon carbide", "design": {"semiconductor": "3C-SiC", "face": "(001)", "contact": "Hf3Ge2"}, "name": "Hf₃Ge₂ on 3C-SiC(001)", "semiconductor": "3C-SiC", "semiconductor_face": "(001)", "contact": "Hf3Ge2", "contact_structure": "U₃Si₂ type", "contact_space_group": "P4/mbm", "spin": "none, so any magnetic order is left out", "terminating_element": null, "segregated_element": null, "method": "Periodic cells of alternating semiconductor and contact, each with two interfaces and its own orientation of the contact, which takes the strain. The learned potential PET-MAD chose each cell's endings and arrangement. Our DFT code then relaxed all but the semiconductor's middle in r²SCAN (PAW, 480 eV). A barrier joins r²SCAN's Fermi level to the bulk's HSE06 band edges through the electrostatic potential in that middle, with spin–orbit coupling in the valence edge. It and the interface energy are means of the cell's two interfaces. The interface energy is against the bulk semiconductor and the strained contact, whose strain energy is the learned potential's, at the chemical potentials given, which are in the middle of any range that is left free, and against the pure element for any added atoms. That with no reservoir has each cell at the potentials that favour it least, of those that the two crystals allow. A relaxation has settled once its forces are under 0.12 eV/Å and the next step promises under 0.03 eV, or once they are under 0.35 eV/Å and two steps have gained under 0.03 eV.", "check_against_measurements": {"summary": "This method failed its comparison with measurements on such contacts. Against 8 published barriers of cleanly laid or reacted contacts on bare 6H-SiC, it was 0.39 eV off (root mean square), and 0.18 eV too high on average. Seven more, on oxygen-covered 3C-SiC, were 0.71 eV too low. Over all 15, the difference between two contacts was 0.51 eV off, which is worse than the 0.41 eV of predicting none, and had the right sign in only 12 of 23 pairs that differ by 0.2 eV or more. Most compounds, and interface energies, are unchecked. The calculated gaps are 0.11 to 0.14 eV under the measured ones in Hara's thesis (Kyoto University). So these values are this method's, and aren't known to be a real contact's.", "properties": {}}, "notes": ["with one cell, the barrier is that of the arrangement found, and another search could give a different one", "every interface is clean and at 0 K; the search lets the outer 3 to 4 Å of each crystal mix, which for a reactive metal can take up most or all of the contact, as that may be only 11 Å thick", "the search is short and can miss the lowest arrangement, and the barriers have no image lowering or band bending", "the k-mesh is shifted to leave out the zone's centre, so states at a band's very edge aren't sampled; a negative barrier means that the Fermi level lies in the band, and its size is rough", "VASP supplied the band edges' small steps from the k-mesh to the true extrema, and the spin–orbit shift"], "electron_barrier_eV": 0.47, "hole_barrier_eV": 1.75, "hse06_band_gap_eV": 2.22, "interface_energy_J_per_m2": 1.65, "interface_energy_with_no_reservoir_J_per_m2": 2.26, "values_are": "means over the cells", "cells_without_a_result": 0, "barrier_standard_error_eV": 0.27, "barrier_standard_error_is": "from the 0.27 eV by which such a contact's cells usually scatter", "chemical_potentials_against_the_elements_eV": {"Si": -0.36, "C": -0.36, "Hf": -0.63, "Ge": -0.95}, "cells": [{"contact_face": "(001)", "contact_strains_percent": [-3.3, -3.3], "area_angstrom2": 47.4, "formula": "C49Ge12Hf22Si46", "electron_barrier_eV": 0.47, "hole_barrier_eV": 1.75, "interface_energy_J_per_m2": 1.65, "k_mesh": [4, 4, 1], "largest_force_eV_per_angstrom": 0.129, "relaxation_settled": true, "thickest_mixed_layer_angstrom": 0.0, "contact_atoms": 34, "contact_atoms_over_3.6_angstrom_from_the_semiconductors": 15, "structure_from_the_learned_potential": {"lattice_angstrom": [[3.079, 6.157, 0.0], [-6.157, 3.079, 0.0], [1.082, 2.773, 34.082]], "species": ["Hf", "Ge", "Ge", "Ge", "Ge", "Hf", "Hf", "Hf", "Hf", "Hf", "C", "C", "C", "C", "C", "C", "Si", "Si", "Si", "Si", "Si", "C", "C", "C", "C", "C", "Si", "Si", "Si", "Si", "Si", "C", "C", "C", "C", "C", "Si", "Si", "Si", "Si", "Si", "C", "C", "C", "C", "C", "Si", "Si", "Si", "Si", "Si", "C", "C", "C", "C", "C", "Si", "Si", "Si", "Si", "Si", "C", "C", "C", "C", "C", "Si", "Si", "Si", "Si", "Si", "C", "C", "C", "C", "C", "Si", "Si", "Si", "Si", "Si", "C", "C", "C", "C", "C", "Si", "Si", "Si", "Si", "Si", "C", "C", "C", "C", "C", "Si", "Si", "Si", "Si", "Si", "C", "C", "Si", "C", "Hf", "Hf", "Hf", "Hf", "Ge", "Ge", "Hf", "Hf", "Ge", "Ge", "Hf", "Hf", "Hf", "Hf", "Ge", "Ge", "Ge", "Ge", "Hf", "Hf", "Hf", "Hf", "Hf", "Hf"], "cartesian_positions_angstrom": [[-3.107, 4.559, -12.871], [-1.193, 6.426, -12.802], [1.167, 3.396, -12.787], [-5.009, 2.682, -12.78], [-1.236, 2.638, -12.776], [1.515, 6.097, -12.704], [-3.171, 7.091, -10.736], [-0.667, 4.623, -10.684], [0.626, 1.439, -10.662], [-3.028, 1.995, -10.672], [1.525, 6.108, -10.604], [-1.517, 6.205, -9.367], [1.504, 3.092, -9.345], [-1.517, 3.037, -9.335], [-4.629, 3.026, -9.331], [1.537, 6.197, -9.215], [-0.0, 3.075, -8.207], [-3.081, 6.155, -8.203], [-3.073, 3.082, -8.191], [-0.07, 6.198, -8.167], [-6.095, 3.056, -8.158], [-3.077, 4.622, -7.112], [-0.007, 4.628, -7.091], [0.008, 1.534, -7.076], [-3.08, 7.68, -7.069], [-3.082, 1.559, -7.055], [1.531, 4.621, -5.993], [-1.538, 4.618, -5.996], [-4.616, 4.624, -5.992], [-1.534, 1.538, -5.986], [-1.542, 7.698, -5.974], [-4.617, 3.086, -4.9], [1.54, 3.081, -4.904], [1.539, 6.156, -4.899], [-1.54, 3.082, -4.904], [-1.542, 6.153, -4.9], [0.0, 6.157, -3.81], [-3.079, 3.079, -3.81], [-3.079, 6.157, -3.81], [0.0, 0.0, -3.81], [0.0, 3.079, -3.81], [-3.079, 1.539, -2.721], [-3.079, 4.618, -2.721], [-3.079, 7.696, -2.721], [0.0, 1.539, -2.721], [0.0, 4.618, -2.721], [1.539, 4.618, -1.633], [-1.539, 1.539, -1.633], [-1.539, 4.618, -1.633], [-1.539, 7.696, -1.633], [-4.618, 4.618, -1.633], [1.539, 6.157, -0.544], [-1.539, 3.079, -0.544], [-1.539, 6.157, -0.544], [-4.618, 3.079, -0.544], [1.539, 3.079, -0.544], [-3.079, 6.157, 0.544], [0.0, 0.0, 0.544], [0.0, 3.079, 0.544], [0.0, 6.157, 0.544], [-3.079, 3.079, 0.544], [-3.079, 7.696, 1.633], [0.0, 1.539, 1.633], [0.0, 4.618, 1.633], [-3.079, 1.539, 1.633], [-3.079, 4.618, 1.633], [-1.539, 4.618, 2.721], [-1.539, 7.696, 2.721], [-4.618, 4.618, 2.721], [1.539, 4.618, 2.721], [-1.539, 1.539, 2.721], [-1.539, 6.157, 3.81], [-4.618, 3.079, 3.81], [1.539, 3.079, 3.81], [1.539, 6.157, 3.81], [-1.539, 3.079, 3.81], [0.005, 3.083, 4.892], [0.008, 6.153, 4.902], [-3.08, 3.079, 4.906], [-3.085, 6.145, 4.894], [-0.004, 0.001, 4.897], [-3.108, 7.68, 5.968], [0.019, 1.555, 5.984], [-3.058, 1.536, 5.997], [0.002, 4.611, 5.999], [-3.088, 4.619, 6.014], [-1.571, 7.668, 7.012], [-1.536, 4.6, 7.086], [-1.486, 1.572, 7.083], [1.533, 4.601, 7.101], [-4.638, 4.626, 7.117], [-4.636, 3.004, 8.092], [-1.573, 6.16, 8.125], [1.592, 6.173, 8.133], [-1.503, 3.091, 8.241], [1.482, 3.1, 8.289], [0.003, 6.348, 9.117], [-3.121, 2.952, 9.219], [-6.101, 3.093, 9.251], [-3.081, 5.979, 9.277], [-0.073, 3.337, 9.535], [-3.363, 4.434, 10.298], [0.094, 5.107, 10.425], [-2.184, 7.472, 10.983], [-0.471, 2.642, 11.338], [-5.167, 3.975, 11.581], [0.55, 7.313, 11.622], [-1.761, 4.681, 11.718], [1.448, 4.194, 11.876], [-3.166, 3.024, 13.625], [2.249, 6.189, 13.639], [-2.023, 7.331, 13.678], [-0.487, 2.698, 13.722], [-3.934, 5.425, 13.727], [-0.146, 5.415, 13.8], [-5.154, 3.701, 15.565], [1.612, 4.206, 15.592], [-1.988, 4.753, 15.605], [0.532, 7.398, 15.596], [-3.964, 5.445, 17.49], [2.258, 6.189, 17.483], [-0.14, 5.39, 17.483], [-3.172, 3.049, 17.496], [-0.484, 2.71, 17.474], [-2.025, 7.324, 17.476], [-5.154, 3.728, 19.38], [1.587, 4.203, 19.38], [-1.97, 4.776, 19.376], [0.526, 7.371, 19.378]]}, "structure_relaxed_in_r2scan": {"lattice_angstrom": [[3.079, 6.157, 0.0], [-6.157, 3.079, 0.0], [1.042, 2.78, 34.019]], "species": ["Hf", "Ge", "Ge", "Ge", "Ge", "Hf", "Hf", "Hf", "Hf", "Hf", "C", "C", "C", "C", "C", "C", "Si", "Si", "Si", "Si", "Si", "C", "C", "C", "C", "C", "Si", "Si", "Si", "Si", "Si", "C", "C", "C", "C", "C", "Si", "Si", "Si", "Si", "Si", "C", "C", "C", "C", "C", "Si", "Si", "Si", "Si", "Si", "C", "C", "C", "C", "C", "Si", "Si", "Si", "Si", "Si", "C", "C", "C", "C", "C", "Si", "Si", "Si", "Si", "Si", "C", "C", "C", "C", "C", "Si", "Si", "Si", "Si", "Si", "C", "C", "C", "C", "C", "Si", "Si", "Si", "Si", "Si", "C", "C", "C", "C", "C", "Si", "Si", "Si", "Si", "Si", "C", "C", "Si", "C", "Hf", "Hf", "Hf", "Hf", "Ge", "Ge", "Hf", "Hf", "Ge", "Ge", "Hf", "Hf", "Hf", "Hf", "Ge", "Ge", "Ge", "Ge", "Hf", "Hf", "Hf", "Hf", "Hf", "Hf"], "cartesian_positions_angstrom": [[-3.095, 4.593, -12.92], [-1.194, 6.449, -12.779], [1.203, 3.439, -12.757], [-5.0, 2.739, -12.768], [-1.249, 2.664, -12.759], [1.52, 6.133, -12.695], [-3.181, 7.139, -10.702], [-0.699, 4.664, -10.689], [0.694, 1.455, -10.669], [-2.999, 2.036, -10.669], [1.525, 6.129, -10.603], [-1.529, 6.206, -9.344], [1.513, 3.107, -9.321], [-1.518, 3.031, -9.321], [-4.624, 3.022, -9.326], [1.534, 6.17, -9.219], [-0.001, 3.076, -8.197], [-3.081, 6.153, -8.187], [-3.077, 3.079, -8.178], [-0.07, 6.183, -8.158], [-6.092, 3.053, -8.157], [-3.077, 4.618, -7.106], [-0.01, 4.623, -7.079], [0.007, 1.532, -7.076], [-3.08, 7.681, -7.062], [-3.082, 1.552, -7.057], [1.532, 4.62, -5.991], [-1.536, 4.616, -5.992], [-4.622, 4.621, -5.992], [-1.535, 1.536, -5.988], [-1.541, 7.696, -5.975], [-4.616, 3.084, -4.898], [1.54, 3.079, -4.901], [1.539, 6.156, -4.897], [-1.54, 3.079, -4.901], [-1.542, 6.153, -4.897], [0.0, 6.157, -3.81], [-3.079, 3.079, -3.81], [-3.079, 6.157, -3.81], [0.0, 0.0, -3.81], [0.0, 3.079, -3.81], [-3.079, 1.539, -2.721], [-3.079, 4.618, -2.721], [-3.079, 7.696, -2.721], [0.0, 1.539, -2.721], [0.0, 4.618, -2.721], [1.539, 4.618, -1.633], [-1.539, 1.539, -1.633], [-1.539, 4.618, -1.633], [-1.539, 7.696, -1.633], [-4.618, 4.618, -1.633], [1.539, 6.157, -0.544], [-1.539, 3.079, -0.544], [-1.539, 6.157, -0.544], [-4.618, 3.079, -0.544], [1.539, 3.079, -0.544], [-3.079, 6.157, 0.544], [0.0, 0.0, 0.544], [0.0, 3.079, 0.544], [0.0, 6.157, 0.544], [-3.079, 3.079, 0.544], [-3.079, 7.696, 1.633], [0.0, 1.539, 1.633], [0.0, 4.618, 1.633], [-3.079, 1.539, 1.633], [-3.079, 4.618, 1.633], [-1.539, 4.618, 2.721], [-1.539, 7.696, 2.721], [-4.618, 4.618, 2.721], [1.539, 4.618, 2.721], [-1.539, 1.539, 2.721], [-1.539, 6.157, 3.81], [-4.618, 3.079, 3.81], [1.539, 3.079, 3.81], [1.539, 6.157, 3.81], [-1.539, 3.079, 3.81], [0.007, 3.085, 4.894], [0.01, 6.154, 4.904], [-3.08, 3.078, 4.91], [-3.085, 6.147, 4.893], [-0.005, 0.0, 4.898], [-3.111, 7.68, 5.964], [0.019, 1.554, 5.978], [-3.059, 1.533, 5.999], [0.007, 4.612, 5.995], [-3.082, 4.622, 6.009], [-1.578, 7.668, 7.014], [-1.528, 4.606, 7.082], [-1.483, 1.569, 7.083], [1.535, 4.605, 7.107], [-4.631, 4.63, 7.109], [-4.631, 3.015, 8.071], [-1.575, 6.157, 8.124], [1.588, 6.175, 8.146], [-1.5, 3.096, 8.22], [1.478, 3.1, 8.287], [-0.002, 6.368, 9.124], [-3.113, 2.93, 9.174], [-6.09, 3.124, 9.241], [-3.097, 5.958, 9.29], [-0.089, 3.338, 9.531], [-3.37, 4.373, 10.289], [0.056, 5.095, 10.417], [-2.245, 7.494, 10.957], [-0.51, 2.668, 11.332], [-5.194, 3.997, 11.595], [0.499, 7.392, 11.656], [-1.792, 4.713, 11.706], [1.407, 4.254, 11.898], [-3.183, 3.063, 13.606], [2.227, 6.256, 13.62], [-2.057, 7.386, 13.652], [-0.508, 2.757, 13.727], [-3.964, 5.481, 13.693], [-0.192, 5.475, 13.777], [-5.159, 3.751, 15.525], [1.576, 4.266, 15.533], [-2.045, 4.802, 15.572], [0.499, 7.433, 15.56], [-4.004, 5.505, 17.449], [2.234, 6.245, 17.446], [-0.186, 5.425, 17.445], [-3.198, 3.086, 17.463], [-0.518, 2.752, 17.379], [-2.058, 7.373, 17.446], [-5.178, 3.762, 19.346], [1.564, 4.26, 19.338], [-2.013, 4.832, 19.338], [0.487, 7.396, 19.341]]}}], "notes_on_the_results": {"notes": ["the search could add or remove atoms at the chemical potentials given, as if from a reservoir, and the interface energy includes what that gained; had the two crystals been their only source, with pure elements left over, the same cells would give 2.26 J/m², or less if those elements reacted in turn"]}, "run_times": ["structure search with the learned potential PET-MAD (129 atoms): 506 s on 16 vCPUs (Intel Xeon).", "r²SCAN relaxation in our DFT code (129 atoms): 205 s on 16 vCPUs (Intel Xeon).", "r²SCAN single point in our DFT code (129 atoms): 570 s on 16 vCPUs (Intel Xeon)."]}